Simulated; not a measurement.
{"formula": "Ba2Pd5As3", "space_group": "Ibam", "property": "orbital make-up of the electronic states", "method": {"name": "r²SCAN, with Löwdin's projections of the states", "program": "our DFT code", "known_error": "In our tests on 61 crystals, our DFT code and VASP agreed within 0.05 eV on a centre and 1 point on a share nine times in ten, but another choice of orbitals often changes a share by 10 to 60% of itself, and typically moves a centre by 0.1 eV, or by 0.3 for an early metal's d and 0.7 for a metal's p."}, "notes": ["Our DFT code projects the states on free atoms' orbitals, made orthogonal by Löwdin's method, and our own script averages over energy, so counts and shares are approximate.", "A shell's centre is the mean energy of the middle 80% of its filled states, over all its element's atoms, and its marks are the means around their 10% and 90% points. Its count includes its share of the bonds, so a formally empty shell has one too.", "Energies are from the Fermi level, and states are counted down to −12 eV, or −17 for Ba 5p, As 4s and As 4p. A shell may have gaps between its marks, so its centre is a mean and needn't be a level. Weight in a distant band can pull a mark far out, and the centre too.", "Densities of states are of both spins, and are converged to about 5%, except beside narrow peaks and in dips. Those at the Fermi level are averaged over about 0.1 eV, so beside a steep edge they take in its tail.", "The rest of the states lies in shells that aren't named, such as most elements' outer s, or in no orbital, as between the atoms. Most metals' empty p shells aren't projected on, so their neighbours' counts and shares take in part of that weight.", "The empty d shell of Ba is projected on for the shares, and not for the counts.", "The d shell of Ba is wide enough to take in part of the neighbours' states, so its weight at the Fermi level can be too high.", "These states are calculated without spin–orbit coupling, which would split Ba 5p."], "values": {"filled_shells": {"Ba 5p": {"electrons_per_atom": 6.0, "centre_eV": -13.23, "lower_mark_eV": -13.5, "upper_mark_eV": -11.8}, "Pd 4d": {"electrons_per_atom": 9.4, "centre_eV": -2.92, "lower_mark_eV": -4.6, "upper_mark_eV": -1.3}, "As 4s": {"electrons_per_atom": 1.7, "centre_eV": -11.17, "lower_mark_eV": -12.5, "upper_mark_eV": -5.5}, "As 4p": {"electrons_per_atom": 3.8, "centre_eV": -3.43, "lower_mark_eV": -5.3, "upper_mark_eV": -0.4}}, "states_at_the_fermi_level_per_eV_per_atom": 0.62, "mean_states_per_eV_per_atom_in_ranges_from_the_fermi_level": {"−1.5 to 0 eV": 0.63, "−0.3 to 0 eV": 0.63, "0 to 0.3 eV": 0.5, "0 to 1.5 eV": 0.4}, "shares_at_the_fermi_level_percent": {"Pd 4d": 39, "As 4p": 37, "Ba 5d": 15, "As 4s": 2, "the rest": 8}, "states_at_the_fermi_level_per_eV_per_atom_of_its_element": {"Ba 5d": 0.46, "Pd 4d": 0.48, "As 4s": 0.036, "As 4p": 0.76}}, "structure": {"cell": {"a": 10.109, "b": 12.771, "c": 6.572}, "sites": [["Ba", "8j", 0.2462, 0.3708, 0], ["Pd", "4a", 0, 0, 0.25], ["Pd", "8g", 0, 0.2257, 0.25], ["Pd", "8j", 0.1171, 0.6157, 0], ["As", "4b", 0.5, 0, 0.25], ["As", "8j", 0.1279, 0.1205, 0]], "relaxed_in": "r²SCAN", "starting_structure": "a calculated one from the Alexandria database"}, "ground_state": {"method": "r²SCAN", "program": "our DFT code", "energy_above_hull_meV_per_atom": 58, "magnetic_order": "none"}, "notes_on_the_results": {"notes": ["Within 1.5 eV of the Fermi level the density of states, per eV and atom and averaged over about 0.1 eV, is highest (0.79) at −0.55 eV. Within 1.5 eV of the Fermi level it is lowest (0.24) at +1.05 eV."]}, "run_times": {"this_property": ["Our DFT code, r²SCAN single point with density of states, 2 runs (20 atoms, 7×7×7 k-mesh, 12×12×12 k-mesh for the density of states): 3.7 to 4.1 min each on 16 vCPUs (Intel Xeon).", "Of these, the runs added for the analysis of the shells (methods run: r²SCAN) used 65 vCPU-minutes.", "Of these, the runs added for the analysis of the Fermi level (methods run: r²SCAN) used 59 vCPU-minutes.", "A calculation may also rest on runs that weren't added for it."]}}